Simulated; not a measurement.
{"series": "Ions by the loss of F from SiF3X, in the gas", "what_changes": "the ligand X", "about": "These values are gathered from the members' own records, and the series may have further members that aren't given here. A pair of members is compared in the methods that have both. The methods disagree on it if two put it in opposite orders, each by more than any stated margin, and it's otherwise too close to tell if one is within that margin. Signs are counted likewise. A percentage is null where the mean size is within the margin. Agreement between methods doesn't show that they're right.", "quantities": [{"quantity": "the threshold at 0 K of dissociative attachment, with the electron on what is lost, in eV", "methods_and_checks": ["A threshold is the least energy that an electron has to bring for the parts at rest, with no barrier or resonance calculated, and a negative one means that the step gives out energy. Single points in PySCF, in a triple-zeta basis with diffuse functions (quadruple zeta for CCSD(T)), on ωB97X-D3(BJ) structures, with a shared spin–orbit shift and, unless the value is vertical, zero-point energy. A member may never have been made. Each ion has the lowest form that any start reached. Other isomers weren't searched for, and may lie lower. Thresholds of attachment aren't checked against measurements."], "members": [{"member": "e⁻ + SiCpF3 → SiCpF2 + F⁻ (X = Cp)", "ωB97M-V": 3.66, "PBE0-D3(BJ)": 3.47, "r²SCAN-D4": 3.52, "B2GP-PLYP-D3(BJ)": 3.55, "CCSD(T)": 3.69}, {"member": "e⁻ + Si(allyl)F3 → Si(allyl)F2 + F⁻ (X = allyl, allyl)", "ωB97M-V": 3.39, "PBE0-D3(BJ)": 3.21, "r²SCAN-D4": 3.26, "B2GP-PLYP-D3(BJ)": 3.44, "CCSD(T)": 3.54}, {"member": "e⁻ + SiHF3 → SiHF2 + F⁻ (X = H)", "ωB97M-V": 3.66, "PBE0-D3(BJ)": 3.5, "r²SCAN-D4": 3.54, "B2GP-PLYP-D3(BJ)": 3.59, "CCSD(T)": 3.72}, {"member": "e⁻ + SiMeF3 → SiMeF2 + F⁻ (X = Me)", "ωB97M-V": 3.74, "PBE0-D3(BJ)": 3.56, "r²SCAN-D4": 3.61, "B2GP-PLYP-D3(BJ)": 3.64, "CCSD(T)": 3.77}, {"member": "e⁻ + SiEtF3 → SiEtF2 + F⁻ (X = Et)", "ωB97M-V": 3.72, "PBE0-D3(BJ)": 3.54, "r²SCAN-D4": 3.59, "B2GP-PLYP-D3(BJ)": 3.62, "CCSD(T)": 3.75}, {"member": "e⁻ + Si(nPr)F3 → Si(nPr)F2 + F⁻ (X = nPr, propyl)", "ωB97M-V": 3.74, "PBE0-D3(BJ)": 3.56, "r²SCAN-D4": 3.6, "B2GP-PLYP-D3(BJ)": 3.64, "CCSD(T)": 3.77}, {"member": "e⁻ + Si(iPr)F3 → Si(iPr)F2 + F⁻ (X = iPr, isopropyl)", "ωB97M-V": 3.7, "PBE0-D3(BJ)": 3.52, "r²SCAN-D4": 3.57, "B2GP-PLYP-D3(BJ)": 3.6, "CCSD(T)": 3.73}, {"member": "e⁻ + Si(nBu)F3 → Si(nBu)F2 + F⁻ (X = nBu, butyl)", "ωB97M-V": 3.74, "PBE0-D3(BJ)": 3.56, "r²SCAN-D4": 3.6, "B2GP-PLYP-D3(BJ)": 3.64, "CCSD(T)": 3.78}, {"member": "e⁻ + Si(iBu)F3 → Si(iBu)F2 + F⁻ (X = iBu, isobutyl)", "ωB97M-V": 3.74, "PBE0-D3(BJ)": 3.55, "r²SCAN-D4": 3.6, "B2GP-PLYP-D3(BJ)": 3.64, "CCSD(T)": 3.78}, {"member": "e⁻ + Si(tBu)F3 → Si(tBu)F2 + F⁻ (X = tBu, tert-butyl)", "ωB97M-V": 3.69, "PBE0-D3(BJ)": 3.51, "r²SCAN-D4": 3.56, "B2GP-PLYP-D3(BJ)": 3.59, "CCSD(T)": 3.72}, {"member": "e⁻ + Si(CH2tBu)F3 → Si(CH2tBu)F2 + F⁻ (X = CH2tBu, neopentyl)", "ωB97M-V": 3.71, "PBE0-D3(BJ)": 3.52, "r²SCAN-D4": 3.58, "B2GP-PLYP-D3(BJ)": 3.6, "CCSD(T)": 3.74}, {"member": "e⁻ + Si(CH2SiMe3)F3 → Si(CH2SiMe3)F2 + F⁻ (X = CH2SiMe3, trimethylsilylmethyl)", "ωB97M-V": 3.73, "PBE0-D3(BJ)": 3.54, "r²SCAN-D4": 3.58, "B2GP-PLYP-D3(BJ)": 3.62, "CCSD(T)": 3.75}, {"member": "e⁻ + Si(CH2Ph)F3 → Si(CH2Ph)F2 + F⁻ (X = CH2Ph, benzyl)", "ωB97M-V": 3.7, "PBE0-D3(BJ)": 3.51, "r²SCAN-D4": 3.55, "B2GP-PLYP-D3(BJ)": 3.59}, {"member": "e⁻ + Si(vinyl)F3 → Si(vinyl)F2 + F⁻ (X = vinyl, vinyl)", "ωB97M-V": 3.7, "PBE0-D3(BJ)": 3.52, "r²SCAN-D4": 3.55, "B2GP-PLYP-D3(BJ)": 3.6, "CCSD(T)": 3.74}, {"member": "e⁻ + SiPhF3 → SiPhF2 + F⁻ (X = Ph)", "ωB97M-V": 3.69, "PBE0-D3(BJ)": 3.5, "r²SCAN-D4": 3.54, "B2GP-PLYP-D3(BJ)": 3.59, "CCSD(T)": 3.72}, {"member": "e⁻ + Si(SiH3)F3 → Si(SiH3)F2 + F⁻ (X = SiH3, silyl)", "ωB97M-V": 3.49, "PBE0-D3(BJ)": 3.35, "r²SCAN-D4": 3.4, "B2GP-PLYP-D3(BJ)": 3.42, "CCSD(T)": 3.56}, {"member": "e⁻ + Si(SiMe3)F3 → Si(SiMe3)F2 + F⁻ (X = SiMe3, trimethylsilyl)", "ωB97M-V": 3.5, "PBE0-D3(BJ)": 3.36, "r²SCAN-D4": 3.41, "B2GP-PLYP-D3(BJ)": 3.43, "CCSD(T)": 3.57}, {"member": "e⁻ + Si(GeH3)F3 → Si(GeH3)F2 + F⁻ (X = GeH3, germyl)", "ωB97M-V": 3.47, "PBE0-D3(BJ)": 3.32, "r²SCAN-D4": 3.37, "B2GP-PLYP-D3(BJ)": 3.4, "CCSD(T)": 3.54}, {"member": "e⁻ + SiF4 → SiF3 + F⁻ (X = F)", "ωB97M-V": 3.68, "PBE0-D3(BJ)": 3.52, "r²SCAN-D4": 3.56, "B2GP-PLYP-D3(BJ)": 3.59, "CCSD(T)": 3.75}, {"member": "e⁻ + SiF3Cl → SiF2Cl + F⁻ (X = Cl)", "ωB97M-V": 3.57, "PBE0-D3(BJ)": 3.4, "r²SCAN-D4": 3.44, "B2GP-PLYP-D3(BJ)": 3.47, "CCSD(T)": 3.63}, {"member": "e⁻ + SiF3Br → SiF2Br + F⁻ (X = Br)", "ωB97M-V": 3.5, "PBE0-D3(BJ)": 3.32, "r²SCAN-D4": 3.36, "B2GP-PLYP-D3(BJ)": 3.4, "CCSD(T)": 3.55}, {"member": "e⁻ + SiF3I → SiF2I + F⁻ (X = I)", "ωB97M-V": 3.4, "PBE0-D3(BJ)": 3.24, "r²SCAN-D4": 3.27, "B2GP-PLYP-D3(BJ)": 3.3, "CCSD(T)": 3.45}, {"member": "e⁻ + SiF3(NCO) → SiF2(NCO) + F⁻ (X = NCO, isocyanato)", "ωB97M-V": 3.69, "PBE0-D3(BJ)": 3.51, "r²SCAN-D4": 3.54, "B2GP-PLYP-D3(BJ)": 3.59, "CCSD(T)": 3.73}, {"member": "e⁻ + SiF3(NH2) → SiF2(NH2) + F⁻ (X = NH2, amido)", "ωB97M-V": 3.71, "PBE0-D3(BJ)": 3.53, "r²SCAN-D4": 3.55, "B2GP-PLYP-D3(BJ)": 3.61, "CCSD(T)": 3.75}, {"member": "e⁻ + SiF3(NHMe) → SiF2(NHMe) + F⁻ (X = NHMe, methylamido)", "ωB97M-V": 3.7, "PBE0-D3(BJ)": 3.52, "r²SCAN-D4": 3.54, "B2GP-PLYP-D3(BJ)": 3.6, "CCSD(T)": 3.74}, {"member": "e⁻ + SiF3(NHtBu) → SiF2(NHtBu) + F⁻ (X = NHtBu, tert-butylamido)", "ωB97M-V": 3.73, "PBE0-D3(BJ)": 3.53, "r²SCAN-D4": 3.57, "B2GP-PLYP-D3(BJ)": 3.62, "CCSD(T)": 3.75}, {"member": "e⁻ + SiF3(NMe2) → SiF2(NMe2) + F⁻ (X = NMe2, dimethylamido)", "ωB97M-V": 3.66, "PBE0-D3(BJ)": 3.48, "r²SCAN-D4": 3.5, "B2GP-PLYP-D3(BJ)": 3.55, "CCSD(T)": 3.7}, {"member": "e⁻ + SiF3(NEtMe) → SiF2(NEtMe) + F⁻ (X = NEtMe, ethylmethylamido)", "ωB97M-V": 3.67, "PBE0-D3(BJ)": 3.49, "r²SCAN-D4": 3.51, "B2GP-PLYP-D3(BJ)": 3.57, "CCSD(T)": 3.71}, {"member": "e⁻ + SiF3(NEt2) → SiF2(NEt2) + F⁻ (X = NEt2, diethylamido)", "ωB97M-V": 3.68, "PBE0-D3(BJ)": 3.5, "r²SCAN-D4": 3.52, "B2GP-PLYP-D3(BJ)": 3.58, "CCSD(T)": 3.71}, {"member": "e⁻ + SiF3(NiPr2) → SiF2(NiPr2) + F⁻ (X = NiPr2, diisopropylamido)", "ωB97M-V": 3.71, "PBE0-D3(BJ)": 3.51, "r²SCAN-D4": 3.54, "B2GP-PLYP-D3(BJ)": 3.59}, {"member": "e⁻ + SiF3(hmds) → SiF2(hmds) + F⁻ (X = hmds, bis(trimethylsilyl)amido)", "ωB97M-V": 3.75, "PBE0-D3(BJ)": 3.55, "r²SCAN-D4": 3.58, "B2GP-PLYP-D3(BJ)": 3.64}, {"member": "e⁻ + SiF3(OH) → SiF2(OH) + F⁻ (X = OH, hydroxo)", "ωB97M-V": 3.71, "PBE0-D3(BJ)": 3.54, "r²SCAN-D4": 3.56, "B2GP-PLYP-D3(BJ)": 3.61, "CCSD(T)": 3.76}, {"member": "e⁻ + SiF3(OMe) → SiF2(OMe) + F⁻ (X = OMe, methoxo)", "ωB97M-V": 3.71, "PBE0-D3(BJ)": 3.54, "r²SCAN-D4": 3.57, "B2GP-PLYP-D3(BJ)": 3.62, "CCSD(T)": 3.76}, {"member": "e⁻ + SiF3(OEt) → SiF2(OEt) + F⁻ (X = OEt, ethoxo)", "ωB97M-V": 3.72, "PBE0-D3(BJ)": 3.54, "r²SCAN-D4": 3.58, "B2GP-PLYP-D3(BJ)": 3.62, "CCSD(T)": 3.76}, {"member": "e⁻ + SiF3(OiPr) → SiF2(OiPr) + F⁻ (X = OiPr, isopropoxo)", "ωB97M-V": 3.73, "PBE0-D3(BJ)": 3.55, "r²SCAN-D4": 3.58, "B2GP-PLYP-D3(BJ)": 3.63, "CCSD(T)": 3.76}, {"member": "e⁻ + SiF3(OtBu) → SiF2(OtBu) + F⁻ (X = OtBu, tert-butoxo)", "ωB97M-V": 3.74, "PBE0-D3(BJ)": 3.55, "r²SCAN-D4": 3.59, "B2GP-PLYP-D3(BJ)": 3.64, "CCSD(T)": 3.78}, {"member": "e⁻ + SiF3(OCH2CF3) → SiF2(OCH2CF3) + F⁻ (X = OCH2CF3, 2,2,2-trifluoroethoxo)", "ωB97M-V": 3.68, "PBE0-D3(BJ)": 3.5, "r²SCAN-D4": 3.54, "B2GP-PLYP-D3(BJ)": 3.58}, {"member": "e⁻ + SiF3(OPh) → SiF2(OPh) + F⁻ (X = OPh, phenoxo)", "ωB97M-V": 3.7, "PBE0-D3(BJ)": 3.52, "r²SCAN-D4": 3.56, "B2GP-PLYP-D3(BJ)": 3.59}, {"member": "e⁻ + SiF3(OSiH3) → SiF2(OSiH3) + F⁻ (X = OSiH3, siloxo)", "ωB97M-V": 3.73, "PBE0-D3(BJ)": 3.55, "r²SCAN-D4": 3.58, "B2GP-PLYP-D3(BJ)": 3.63, "CCSD(T)": 3.77}, {"member": "e⁻ + SiF3(OSiMe3) → SiF2(OSiMe3) + F⁻ (X = OSiMe3, trimethylsiloxo)", "ωB97M-V": 3.75, "PBE0-D3(BJ)": 3.57, "r²SCAN-D4": 3.61, "B2GP-PLYP-D3(BJ)": 3.64, "CCSD(T)": 3.78}, {"member": "e⁻ + SiF3(SH) → SiF2(SH) + F⁻ (X = SH, sulfanyl)", "ωB97M-V": 3.53, "PBE0-D3(BJ)": 3.36, "r²SCAN-D4": 3.4, "B2GP-PLYP-D3(BJ)": 3.44, "CCSD(T)": 3.59}, {"member": "e⁻ + SiF3(SMe) → SiF2(SMe) + F⁻ (X = SMe, methanethiolato)", "ωB97M-V": 3.54, "PBE0-D3(BJ)": 3.36, "r²SCAN-D4": 3.4, "B2GP-PLYP-D3(BJ)": 3.44, "CCSD(T)": 3.58}, {"member": "e⁻ + SiF3(StBu) → SiF2(StBu) + F⁻ (X = StBu, tert-butanethiolato)", "ωB97M-V": 3.56, "PBE0-D3(BJ)": 3.36, "r²SCAN-D4": 3.42, "B2GP-PLYP-D3(BJ)": 3.45, "CCSD(T)": 3.6}, {"member": "e⁻ + SiF3(O2CH) → SiF2(O2CH) + F⁻ (X = O2CH, formato)", "ωB97M-V": 3.45, "PBE0-D3(BJ)": 3.34, "r²SCAN-D4": 3.38, "B2GP-PLYP-D3(BJ)": 3.46, "CCSD(T)": 3.51}, {"member": "e⁻ + SiF3(OAc) → SiF2(OAc) + F⁻ (X = OAc, acetato)", "ωB97M-V": 3.67, "PBE0-D3(BJ)": 3.49, "r²SCAN-D4": 3.53, "B2GP-PLYP-D3(BJ)": 3.58, "CCSD(T)": 3.72}, {"member": "e⁻ + SiF3(acac) → SiF2(acac) + F⁻ (X = acac, acetylacetonato)", "ωB97M-V": 1.74, "PBE0-D3(BJ)": 1.65, "r²SCAN-D4": 1.7, "B2GP-PLYP-D3(BJ)": 1.71}, {"member": "e⁻ + SiF3(hfac) → SiF2(hfac) + F⁻ (X = hfac, hexafluoroacetylacetonato)", "ωB97M-V": 1.12, "PBE0-D3(BJ)": 0.99, "r²SCAN-D4": 1.05, "B2GP-PLYP-D3(BJ)": 1.14}, {"member": "e⁻ + SiF3(Me-amd) → SiF2(Me-amd) + F⁻ (X = Me-amd, N,N'-dimethylacetamidinato)", "ωB97M-V": 3.63, "PBE0-D3(BJ)": 3.44, "r²SCAN-D4": 3.46, "B2GP-PLYP-D3(BJ)": 3.52}, {"member": "e⁻ + SiF3(iPr-amd) → SiF2(iPr-amd) + F⁻ (X = iPr-amd, N,N'-diisopropylacetamidinato)", "ωB97M-V": 3.63, "PBE0-D3(BJ)": 3.43, "r²SCAN-D4": 3.45, "B2GP-PLYP-D3(BJ)": 3.52}, {"member": "e⁻ + SiF3(dmae) → SiF2(dmae) + F⁻ (X = dmae, 2-dimethylaminoethoxo)", "ωB97M-V": 3.56, "PBE0-D3(BJ)": 3.34, "r²SCAN-D4": 3.37, "B2GP-PLYP-D3(BJ)": 3.44}, {"member": "e⁻ + SiF3(dmp) → SiF2(dmp) + F⁻ (X = dmp, 3-dimethylaminopropyl)", "ωB97M-V": 3.58, "PBE0-D3(BJ)": 3.35, "r²SCAN-D4": 3.39, "B2GP-PLYP-D3(BJ)": 3.45}], "agreement": {"margin": 0.05, "all methods": {"on_each_member's_sign": {"agree": 51, "disagree": 0}, "on_each_pair's_order": {"agree": 662, "disagree": 0, "too_close_to_tell": 613}}, "PBE0-D3(BJ) against ωB97M-V": {"on_each_member's_sign": {"agree": 51, "disagree": 0}, "on_each_pair's_order": {"agree": 697, "disagree": 0, "too_close_to_tell": 578}, "mean_difference": -0.177, "mean_absolute_difference_as_percent_of_the_mean_size": 5.0, "mean_absolute_difference_in_changes_between_members_as_percent_of_their_mean_size": 8.5}, "r²SCAN-D4 against ωB97M-V": {"on_each_member's_sign": {"agree": 51, "disagree": 0}, "on_each_pair's_order": {"agree": 694, "disagree": 0, "too_close_to_tell": 581}, "mean_difference": -0.139, "mean_absolute_difference_as_percent_of_the_mean_size": 3.9, "mean_absolute_difference_in_changes_between_members_as_percent_of_their_mean_size": 11.0}, "B2GP-PLYP-D3(BJ) against ωB97M-V": {"on_each_member's_sign": {"agree": 51, "disagree": 0}, "on_each_pair's_order": {"agree": 683, "disagree": 0, "too_close_to_tell": 592}, "mean_difference": -0.0918, "mean_absolute_difference_as_percent_of_the_mean_size": 2.7, "mean_absolute_difference_in_changes_between_members_as_percent_of_their_mean_size": 10.2}, "CCSD(T) against ωB97M-V": {"on_each_member's_sign": {"agree": 40, "disagree": 0}, "on_each_pair's_order": {"agree": 382, "disagree": 0, "too_close_to_tell": 398}, "mean_difference": 0.0452, "mean_absolute_difference_as_percent_of_the_mean_size": 1.2, "mean_absolute_difference_in_changes_between_members_as_percent_of_their_mean_size": 18.1}}}, {"quantity": "the threshold at 0 K of dissociative ionisation, in eV", "methods_and_checks": ["A threshold is the least energy that an electron has to bring for the parts at rest, with no barrier or resonance calculated, and a negative one means that the step gives out energy. Single points in PySCF, in a triple-zeta basis with diffuse functions (quadruple zeta for CCSD(T)), on ωB97X-D3(BJ) structures, with a shared spin–orbit shift and, unless the value is vertical, zero-point energy. A member may never have been made. Each ion has the lowest form that any start reached. Other isomers weren't searched for, and may lie lower. The check that follows covers only the members that are marked as within it. On 16 measured thresholds of dissociative ionisation (of halomethanes, three hydrides and three carbonyls), ωB97M-V is off by a mean of 0.25 eV (2.1%), which passes the limit of 3% that was set beforehand, as do its trends."], "members": [{"member": "e⁻ + SiCpF3 → SiCpF2⁺ (rearranged) + F + 2 e⁻ (X = Cp)", "note": "SiCpF2⁺ has 1 new Si–C contact at a bonding distance (1.89 Å). So this value isn't comparable with an intact ion's.", "ωB97M-V": 13.54, "PBE0-D3(BJ)": 13.33, "r²SCAN-D4": 13.45, "B2GP-PLYP-D3(BJ)": 13.56, "CCSD(T)": 13.73}, {"member": "e⁻ + Si(allyl)F3 → Si(allyl)F2⁺ + F + 2 e⁻ (X = allyl, allyl)", "ωB97M-V": 14.09, "PBE0-D3(BJ)": 13.96, "r²SCAN-D4": 14.1, "B2GP-PLYP-D3(BJ)": 14.18, "CCSD(T)": 14.29}, {"member": "e⁻ + SiHF3 → SiHF2⁺ + F + 2 e⁻ (X = H)", "ωB97M-V": 15.27, "PBE0-D3(BJ)": 15.23, "r²SCAN-D4": 15.37, "B2GP-PLYP-D3(BJ)": 15.3, "CCSD(T)": 15.41}, {"member": "e⁻ + SiMeF3 → SiMeF2⁺ + F + 2 e⁻ (X = Me)", "ωB97M-V": 14.6, "PBE0-D3(BJ)": 14.53, "r²SCAN-D4": 14.67, "B2GP-PLYP-D3(BJ)": 14.63, "CCSD(T)": 14.77}, {"member": "e⁻ + SiEtF3 → SiEtF2⁺ + F + 2 e⁻ (X = Et)", "ωB97M-V": 14.42, "PBE0-D3(BJ)": 14.33, "r²SCAN-D4": 14.48, "B2GP-PLYP-D3(BJ)": 14.45, "CCSD(T)": 14.59}, {"member": "e⁻ + Si(nPr)F3 → Si(nPr)F2⁺ + F + 2 e⁻ (X = nPr, propyl)", "ωB97M-V": 14.08, "PBE0-D3(BJ)": 13.95, "r²SCAN-D4": 14.11, "B2GP-PLYP-D3(BJ)": 14.17, "CCSD(T)": 14.28}, {"member": "e⁻ + Si(iPr)F3 → Si(iPr)F2⁺ + F + 2 e⁻ (X = iPr, isopropyl)", "ωB97M-V": 14.31, "PBE0-D3(BJ)": 14.2, "r²SCAN-D4": 14.36, "B2GP-PLYP-D3(BJ)": 14.33, "CCSD(T)": 14.48}, {"member": "e⁻ + Si(nBu)F3 → Si(nBu)F2⁺ + F + 2 e⁻ (X = nBu, butyl)", "ωB97M-V": 13.91, "PBE0-D3(BJ)": 13.75, "r²SCAN-D4": 13.89, "B2GP-PLYP-D3(BJ)": 13.97, "CCSD(T)": 14.09}, {"member": "e⁻ + Si(iBu)F3 → Si(iBu)F2⁺ + F + 2 e⁻ (X = iBu, isobutyl)", "ωB97M-V": 13.97, "PBE0-D3(BJ)": 13.82, "r²SCAN-D4": 13.98, "B2GP-PLYP-D3(BJ)": 14.05, "CCSD(T)": 14.17}, {"member": "e⁻ + Si(tBu)F3 → Si(tBu)F2⁺ + F + 2 e⁻ (X = tBu, tert-butyl)", "ωB97M-V": 14.2, "PBE0-D3(BJ)": 14.08, "r²SCAN-D4": 14.23, "B2GP-PLYP-D3(BJ)": 14.22, "CCSD(T)": 14.37}, {"member": "e⁻ + Si(CH2SiMe3)F3 → Si(CH2SiMe3)F2⁺ (rearranged) + F + 2 e⁻ (X = CH2SiMe3, trimethylsilylmethyl)", "note": "Si(CH2SiMe3)F2⁺ has 1 stretched or broken Si–C bond (4.09 Å), 1 new Si–C contact at a bonding distance (1.82 Å) and 1 new Si–F contact at a bonding distance (1.87 Å). So this value isn't comparable with an intact ion's.", "ωB97M-V": 12.44, "PBE0-D3(BJ)": 12.35, "r²SCAN-D4": 12.5, "B2GP-PLYP-D3(BJ)": 12.52, "CCSD(T)": 12.68}, {"member": "e⁻ + Si(CH2Ph)F3 → Si(CH2Ph)F2⁺ (rearranged) + F + 2 e⁻ (X = CH2Ph, benzyl)", "note": "Si(CH2Ph)F2⁺ has 1 new Si–C contact at a bonding distance (2.01 Å). So this value isn't comparable with an intact ion's.", "ωB97M-V": 13.69, "PBE0-D3(BJ)": 13.51, "r²SCAN-D4": 13.66, "B2GP-PLYP-D3(BJ)": 13.76}, {"member": "e⁻ + Si(vinyl)F3 → Si(vinyl)F2⁺ + F + 2 e⁻ (X = vinyl, vinyl)", "ωB97M-V": 14.36, "PBE0-D3(BJ)": 14.26, "r²SCAN-D4": 14.4, "B2GP-PLYP-D3(BJ)": 14.37, "CCSD(T)": 14.54}, {"member": "e⁻ + SiPhF3 → SiPhF2⁺ + F + 2 e⁻ (X = Ph)", "ωB97M-V": 13.99, "PBE0-D3(BJ)": 13.85, "r²SCAN-D4": 13.98, "B2GP-PLYP-D3(BJ)": 13.97, "CCSD(T)": 14.15}, {"member": "e⁻ + Si(SiH3)F3 → Si(SiH3)F2⁺ + F + 2 e⁻ (X = SiH3, silyl)", "ωB97M-V": 14.16, "PBE0-D3(BJ)": 14.14, "r²SCAN-D4": 14.31, "B2GP-PLYP-D3(BJ)": 14.2, "CCSD(T)": 14.34}, {"member": "e⁻ + Si(SiMe3)F3 → Si(SiMe3)F2⁺ + F + 2 e⁻ (X = SiMe3, trimethylsilyl)", "ωB97M-V": 13.43, "PBE0-D3(BJ)": 13.39, "r²SCAN-D4": 13.56, "B2GP-PLYP-D3(BJ)": 13.5, "CCSD(T)": 13.67}, {"member": "e⁻ + Si(GeH3)F3 → Si(GeH3)F2⁺ + F + 2 e⁻ (X = GeH3, germyl)", "ωB97M-V": 14.11, "PBE0-D3(BJ)": 14.07, "r²SCAN-D4": 14.25, "B2GP-PLYP-D3(BJ)": 14.15, "CCSD(T)": 14.3}, {"member": "e⁻ + SiF4 → SiF3⁺ + F + 2 e⁻ (X = F)", "ωB97M-V": 16.02, "PBE0-D3(BJ)": 15.98, "r²SCAN-D4": 16.09, "B2GP-PLYP-D3(BJ)": 16.06, "CCSD(T)": 16.17}, {"member": "e⁻ + SiF3Cl → SiF2Cl⁺ + F + 2 e⁻ (X = Cl)", "ωB97M-V": 15.35, "PBE0-D3(BJ)": 15.29, "r²SCAN-D4": 15.41, "B2GP-PLYP-D3(BJ)": 15.37, "CCSD(T)": 15.49}, {"member": "e⁻ + SiF3Br → SiF2Br⁺ + F + 2 e⁻ (X = Br)", "ωB97M-V": 15.13, "PBE0-D3(BJ)": 15.04, "r²SCAN-D4": 15.17, "B2GP-PLYP-D3(BJ)": 15.12, "CCSD(T)": 15.25}, {"member": "e⁻ + SiF3I → SiF2I⁺ + F + 2 e⁻ (X = I)", "ωB97M-V": 14.79, "PBE0-D3(BJ)": 14.68, "r²SCAN-D4": 14.81, "B2GP-PLYP-D3(BJ)": 14.75, "CCSD(T)": 14.87}, {"member": "e⁻ + SiF3(NCO) → SiF2(NCO)⁺ + F + 2 e⁻ (X = NCO, isocyanato)", "ωB97M-V": 15.16, "PBE0-D3(BJ)": 15.1, "r²SCAN-D4": 15.24, "B2GP-PLYP-D3(BJ)": 15.18, "CCSD(T)": 15.32}, {"member": "e⁻ + SiF3(NH2) → SiF2(NH2)⁺ + F + 2 e⁻ (X = NH2, amido)", "ωB97M-V": 14.48, "PBE0-D3(BJ)": 14.4, "r²SCAN-D4": 14.52, "B2GP-PLYP-D3(BJ)": 14.49, "CCSD(T)": 14.61}, {"member": "e⁻ + SiF3(NHMe) → SiF2(NHMe)⁺ + F + 2 e⁻ (X = NHMe, methylamido)", "ωB97M-V": 14.21, "PBE0-D3(BJ)": 14.12, "r²SCAN-D4": 14.23, "B2GP-PLYP-D3(BJ)": 14.19, "CCSD(T)": 14.32}, {"member": "e⁻ + SiF3(NHtBu) → SiF2(NHtBu)⁺ + F + 2 e⁻ (X = NHtBu, tert-butylamido)", "ωB97M-V": 13.98, "PBE0-D3(BJ)": 13.85, "r²SCAN-D4": 13.97, "B2GP-PLYP-D3(BJ)": 13.95, "CCSD(T)": 14.09}, {"member": "e⁻ + SiF3(NMe2) → SiF2(NMe2)⁺ + F + 2 e⁻ (X = NMe2, dimethylamido)", "ωB97M-V": 14.0, "PBE0-D3(BJ)": 13.9, "r²SCAN-D4": 14.01, "B2GP-PLYP-D3(BJ)": 13.96, "CCSD(T)": 14.09}, {"member": "e⁻ + SiF3(NEtMe) → SiF2(NEtMe)⁺ + F + 2 e⁻ (X = NEtMe, ethylmethylamido)", "ωB97M-V": 13.93, "PBE0-D3(BJ)": 13.82, "r²SCAN-D4": 13.93, "B2GP-PLYP-D3(BJ)": 13.89, "CCSD(T)": 14.02}, {"member": "e⁻ + SiF3(NEt2) → SiF2(NEt2)⁺ + F + 2 e⁻ (X = NEt2, diethylamido)", "ωB97M-V": 13.85, "PBE0-D3(BJ)": 13.73, "r²SCAN-D4": 13.84, "B2GP-PLYP-D3(BJ)": 13.81, "CCSD(T)": 13.94}, {"member": "e⁻ + SiF3(NiPr2) → SiF2(NiPr2)⁺ + F + 2 e⁻ (X = NiPr2, diisopropylamido)", "note": "In ωB97M-V the form found of SiF2(NiPr2)⁺ lies 0.17 eV above SiF2 and NiPr2⁺ (rearranged), so it's at best metastable, and a loose complex of those would be lower.", "ωB97M-V": 13.63, "PBE0-D3(BJ)": 13.45, "r²SCAN-D4": 13.62, "B2GP-PLYP-D3(BJ)": 13.71}, {"member": "e⁻ + SiF3(hmds) → SiF2(hmds)⁺ (rearranged) + F + 2 e⁻ (X = hmds, bis(trimethylsilyl)amido)", "note": "SiF2(hmds)⁺ has 1 stretched or broken Si–C bond (4.15 Å) and 1 new Si–C contact at a bonding distance (1.83 Å). So this value isn't comparable with an intact ion's.", "ωB97M-V": 12.32, "PBE0-D3(BJ)": 12.2, "r²SCAN-D4": 12.33, "B2GP-PLYP-D3(BJ)": 12.33}, {"member": "e⁻ + SiF3(OH) → SiF2(OH)⁺ + F + 2 e⁻ (X = OH, hydroxo)", "ωB97M-V": 15.15, "PBE0-D3(BJ)": 15.1, "r²SCAN-D4": 15.21, "B2GP-PLYP-D3(BJ)": 15.17, "CCSD(T)": 15.3}, {"member": "e⁻ + SiF3(OMe) → SiF2(OMe)⁺ + F + 2 e⁻ (X = OMe, methoxo)", "ωB97M-V": 14.81, "PBE0-D3(BJ)": 14.74, "r²SCAN-D4": 14.86, "B2GP-PLYP-D3(BJ)": 14.79, "CCSD(T)": 14.93}, {"member": "e⁻ + SiF3(OEt) → SiF2(OEt)⁺ + F + 2 e⁻ (X = OEt, ethoxo)", "ωB97M-V": 14.64, "PBE0-D3(BJ)": 14.57, "r²SCAN-D4": 14.67, "B2GP-PLYP-D3(BJ)": 14.63, "CCSD(T)": 14.78}, {"member": "e⁻ + SiF3(OiPr) → SiF2(OiPr)⁺ + F + 2 e⁻ (X = OiPr, isopropoxo)", "ωB97M-V": 14.51, "PBE0-D3(BJ)": 14.43, "r²SCAN-D4": 14.53, "B2GP-PLYP-D3(BJ)": 14.5, "CCSD(T)": 14.66}, {"member": "e⁻ + SiF3(OtBu) → SiF2(OtBu)⁺ + F + 2 e⁻ (X = OtBu, tert-butoxo)", "ωB97M-V": 14.4, "PBE0-D3(BJ)": 14.3, "r²SCAN-D4": 14.41, "B2GP-PLYP-D3(BJ)": 14.37, "CCSD(T)": 14.54}, {"member": "e⁻ + SiF3(OCH2CF3) → SiF2(OCH2CF3)⁺ (rearranged) + F + 2 e⁻ (X = OCH2CF3, 2,2,2-trifluoroethoxo)", "note": "SiF2(OCH2CF3)⁺ has 1 stretched or broken C–F bond (4.27 Å) and 1 new Si–F contact at a bonding distance (1.57 Å). So this value isn't comparable with an intact ion's.", "ωB97M-V": 13.46, "PBE0-D3(BJ)": 13.38, "r²SCAN-D4": 13.42, "B2GP-PLYP-D3(BJ)": 13.46}, {"member": "e⁻ + SiF3(OPh) → SiF2(OPh)⁺ + F + 2 e⁻ (X = OPh, phenoxo)", "ωB97M-V": 14.79, "PBE0-D3(BJ)": 14.7, "r²SCAN-D4": 14.82, "B2GP-PLYP-D3(BJ)": 14.77}, {"member": "e⁻ + SiF3(OSiH3) → SiF2(OSiH3)⁺ + F + 2 e⁻ (X = OSiH3, siloxo)", "ωB97M-V": 14.81, "PBE0-D3(BJ)": 14.75, "r²SCAN-D4": 14.9, "B2GP-PLYP-D3(BJ)": 14.81, "CCSD(T)": 14.95}, {"member": "e⁻ + SiF3(OSiMe3) → SiF2(OSiMe3)⁺ (rearranged) + F + 2 e⁻ (X = OSiMe3, trimethylsiloxo)", "note": "SiF2(OSiMe3)⁺ has 1 stretched or broken Si–C bond (4.47 Å) and 1 new Si–C contact at a bonding distance (1.82 Å). So this value isn't comparable with an intact ion's.", "ωB97M-V": 12.87, "PBE0-D3(BJ)": 12.77, "r²SCAN-D4": 12.92, "B2GP-PLYP-D3(BJ)": 12.9, "CCSD(T)": 13.09}, {"member": "e⁻ + SiF3(SH) → SiF2(SH)⁺ + F + 2 e⁻ (X = SH, sulfanyl)", "ωB97M-V": 14.67, "PBE0-D3(BJ)": 14.59, "r²SCAN-D4": 14.71, "B2GP-PLYP-D3(BJ)": 14.67, "CCSD(T)": 14.8}, {"member": "e⁻ + SiF3(SMe) → SiF2(SMe)⁺ + F + 2 e⁻ (X = SMe, methanethiolato)", "ωB97M-V": 14.31, "PBE0-D3(BJ)": 14.2, "r²SCAN-D4": 14.32, "B2GP-PLYP-D3(BJ)": 14.29, "CCSD(T)": 14.44}, {"member": "e⁻ + SiF3(StBu) → SiF2(StBu)⁺ + F + 2 e⁻ (X = StBu, tert-butanethiolato)", "ωB97M-V": 13.94, "PBE0-D3(BJ)": 13.79, "r²SCAN-D4": 13.91, "B2GP-PLYP-D3(BJ)": 13.91, "CCSD(T)": 14.08}, {"member": "e⁻ + SiF3(O2CH) → SiF2(O2CH)⁺ + F + 2 e⁻ (X = O2CH, formato)", "ωB97M-V": 13.94, "PBE0-D3(BJ)": 13.86, "r²SCAN-D4": 14.0, "B2GP-PLYP-D3(BJ)": 14.03, "CCSD(T)": 14.08}, {"member": "e⁻ + SiF3(OAc) → SiF2(OAc)⁺ (rearranged) + F + 2 e⁻ (X = OAc, acetato)", "note": "SiF2(OAc)⁺ has 1 new Si–O contact at a bonding distance (1.72 Å). So this value isn't comparable with an intact ion's.", "ωB97M-V": 13.32, "PBE0-D3(BJ)": 13.21, "r²SCAN-D4": 13.35, "B2GP-PLYP-D3(BJ)": 13.41, "CCSD(T)": 13.49}, {"member": "e⁻ + SiF3(acac) → SiF2(acac)⁺ + F + 2 e⁻ (X = acac, acetylacetonato)", "ωB97M-V": 11.29, "PBE0-D3(BJ)": 11.16, "r²SCAN-D4": 11.3, "B2GP-PLYP-D3(BJ)": 11.24}, {"member": "e⁻ + SiF3(hfac) → SiF2(hfac)⁺ + F + 2 e⁻ (X = hfac, hexafluoroacetylacetonato)", "ωB97M-V": 12.43, "PBE0-D3(BJ)": 12.25, "r²SCAN-D4": 12.36, "B2GP-PLYP-D3(BJ)": 12.42}, {"member": "e⁻ + SiF3(Me-amd) → SiF2(Me-amd)⁺ + F + 2 e⁻ (X = Me-amd, N,N'-dimethylacetamidinato)", "ωB97M-V": 11.67, "PBE0-D3(BJ)": 11.55, "r²SCAN-D4": 11.71, "B2GP-PLYP-D3(BJ)": 11.64}, {"member": "e⁻ + SiF3(iPr-amd) → SiF2(iPr-amd)⁺ + F + 2 e⁻ (X = iPr-amd, N,N'-diisopropylacetamidinato)", "ωB97M-V": 11.4, "PBE0-D3(BJ)": 11.26, "r²SCAN-D4": 11.43, "B2GP-PLYP-D3(BJ)": 11.36}, {"member": "e⁻ + SiF3(dmae) → SiF2(dmae)⁺ + F + 2 e⁻ (X = dmae, 2-dimethylaminoethoxo)", "ωB97M-V": 11.58, "PBE0-D3(BJ)": 11.45, "r²SCAN-D4": 11.62, "B2GP-PLYP-D3(BJ)": 11.51}, {"member": "e⁻ + SiF3(dmp) → SiF2(dmp)⁺ + F + 2 e⁻ (X = dmp, 3-dimethylaminopropyl)", "ωB97M-V": 11.24, "PBE0-D3(BJ)": 11.09, "r²SCAN-D4": 11.28, "B2GP-PLYP-D3(BJ)": 11.17}], "agreement": {"margin": 0.05, "all methods": {"on_each_member's_sign": {"agree": 50, "disagree": 0}, "on_each_pair's_order": {"agree": 1148, "disagree": 5, "too_close_to_tell": 72}}, "PBE0-D3(BJ) against ωB97M-V": {"on_each_member's_sign": {"agree": 50, "disagree": 0}, "on_each_pair's_order": {"agree": 1169, "disagree": 1, "too_close_to_tell": 55}, "mean_difference": -0.104, "mean_absolute_difference_as_percent_of_the_mean_size": 0.7, "mean_absolute_difference_in_changes_between_members_as_percent_of_their_mean_size": 4.0}, "r²SCAN-D4 against ωB97M-V": {"on_each_member's_sign": {"agree": 50, "disagree": 0}, "on_each_pair's_order": {"agree": 1162, "disagree": 1, "too_close_to_tell": 62}, "mean_difference": 0.031, "mean_absolute_difference_as_percent_of_the_mean_size": 0.3, "mean_absolute_difference_in_changes_between_members_as_percent_of_their_mean_size": 4.3}, "B2GP-PLYP-D3(BJ) against ωB97M-V": {"on_each_member's_sign": {"agree": 50, "disagree": 0}, "on_each_pair's_order": {"agree": 1159, "disagree": 1, "too_close_to_tell": 65}, "mean_difference": 0.0108, "mean_absolute_difference_as_percent_of_the_mean_size": 0.3, "mean_absolute_difference_in_changes_between_members_as_percent_of_their_mean_size": 4.3}, "CCSD(T) against ωB97M-V": {"on_each_member's_sign": {"agree": 39, "disagree": 0}, "on_each_pair's_order": {"agree": 689, "disagree": 0, "too_close_to_tell": 52}, "mean_difference": 0.154, "mean_absolute_difference_as_percent_of_the_mean_size": 1.1, "mean_absolute_difference_in_changes_between_members_as_percent_of_their_mean_size": 6.0}}}, {"quantity": "the threshold at 0 K of dissociative attachment, with the electron on what remains, in eV", "methods_and_checks": ["A threshold is the least energy that an electron has to bring for the parts at rest, with no barrier or resonance calculated, and a negative one means that the step gives out energy. Single points in PySCF, in a triple-zeta basis with diffuse functions (quadruple zeta for CCSD(T)), on ωB97X-D3(BJ) structures, with a shared spin–orbit shift and, unless the value is vertical, zero-point energy. A member may never have been made. Each ion has the lowest form that any start reached. Other isomers weren't searched for, and may lie lower. Thresholds of attachment aren't checked against measurements."], "members": [{"member": "e⁻ + SiCpF3 → SiCpF2⁻ + F (X = Cp)", "ωB97M-V": 4.63, "PBE0-D3(BJ)": 4.57, "r²SCAN-D4": 4.75, "B2GP-PLYP-D3(BJ)": 4.73, "CCSD(T)": 4.81}, {"member": "e⁻ + Si(allyl)F3 → Si(allyl)F2⁻ (rearranged) + F (X = allyl, allyl)", "note": "Si(allyl)F2⁻ has 2 stretched or broken Si–C bonds (2.88, 3.82 Å). So this value isn't comparable with an intact ion's.", "ωB97M-V": 5.07, "PBE0-D3(BJ)": 4.99, "r²SCAN-D4": 5.16, "B2GP-PLYP-D3(BJ)": 5.18, "CCSD(T)": 5.22}, {"member": "e⁻ + SiHF3 → SiHF2⁻ + F (X = H)", "ωB97M-V": 5.18, "PBE0-D3(BJ)": 5.11, "r²SCAN-D4": 5.31, "B2GP-PLYP-D3(BJ)": 5.34, "CCSD(T)": 5.36}, {"member": "e⁻ + SiMeF3 → SiMeF2⁻ + F (X = Me)", "ωB97M-V": 5.36, "PBE0-D3(BJ)": 5.31, "r²SCAN-D4": 5.51, "B2GP-PLYP-D3(BJ)": 5.48, "CCSD(T)": 5.5}, {"member": "e⁻ + SiEtF3 → SiEtF2⁻ + F (X = Et)", "ωB97M-V": 5.33, "PBE0-D3(BJ)": 5.28, "r²SCAN-D4": 5.47, "B2GP-PLYP-D3(BJ)": 5.45, "CCSD(T)": 5.46}, {"member": "e⁻ + Si(nPr)F3 → Si(nPr)F2⁻ + F (X = nPr, propyl)", "ωB97M-V": 5.31, "PBE0-D3(BJ)": 5.27, "r²SCAN-D4": 5.45, "B2GP-PLYP-D3(BJ)": 5.44, "CCSD(T)": 5.44}, {"member": "e⁻ + Si(iPr)F3 → Si(iPr)F2⁻ + F (X = iPr, isopropyl)", "ωB97M-V": 5.25, "PBE0-D3(BJ)": 5.2, "r²SCAN-D4": 5.38, "B2GP-PLYP-D3(BJ)": 5.37, "CCSD(T)": 5.37}, {"member": "e⁻ + Si(nBu)F3 → Si(nBu)F2⁻ + F (X = nBu, butyl)", "ωB97M-V": 5.33, "PBE0-D3(BJ)": 5.3, "r²SCAN-D4": 5.47, "B2GP-PLYP-D3(BJ)": 5.46, "CCSD(T)": 5.46}, {"member": "e⁻ + Si(iBu)F3 → Si(iBu)F2⁻ + F (X = iBu, isobutyl)", "ωB97M-V": 5.28, "PBE0-D3(BJ)": 5.23, "r²SCAN-D4": 5.41, "B2GP-PLYP-D3(BJ)": 5.4, "CCSD(T)": 5.4}, {"member": "e⁻ + Si(tBu)F3 → Si(tBu)F2⁻ + F (X = tBu, tert-butyl)", "ωB97M-V": 5.19, "PBE0-D3(BJ)": 5.14, "r²SCAN-D4": 5.31, "B2GP-PLYP-D3(BJ)": 5.3, "CCSD(T)": 5.3}, {"member": "e⁻ + Si(CH2SiMe3)F3 → Si(CH2SiMe3)F2⁻ + F (X = CH2SiMe3, trimethylsilylmethyl)", "ωB97M-V": 5.23, "PBE0-D3(BJ)": 5.19, "r²SCAN-D4": 5.37, "B2GP-PLYP-D3(BJ)": 5.35, "CCSD(T)": 5.34}, {"member": "e⁻ + Si(CH2Ph)F3 → Si(CH2Ph)F2⁻ + F (X = CH2Ph, benzyl)", "ωB97M-V": 4.99, "PBE0-D3(BJ)": 4.91, "r²SCAN-D4": 5.07, "B2GP-PLYP-D3(BJ)": 5.09}, {"member": "e⁻ + Si(vinyl)F3 → Si(vinyl)F2⁻ + F (X = vinyl, vinyl)", "ωB97M-V": 5.15, "PBE0-D3(BJ)": 5.1, "r²SCAN-D4": 5.3, "B2GP-PLYP-D3(BJ)": 5.28, "CCSD(T)": 5.29}, {"member": "e⁻ + SiPhF3 → SiPhF2⁻ + F (X = Ph)", "ωB97M-V": 5.03, "PBE0-D3(BJ)": 4.99, "r²SCAN-D4": 5.18, "B2GP-PLYP-D3(BJ)": 5.15, "CCSD(T)": 5.15}, {"member": "e⁻ + Si(SiH3)F3 → Si(SiH3)F2⁻ + F (X = SiH3, silyl)", "ωB97M-V": 4.77, "PBE0-D3(BJ)": 4.7, "r²SCAN-D4": 4.9, "B2GP-PLYP-D3(BJ)": 4.93, "CCSD(T)": 4.95}, {"member": "e⁻ + Si(SiMe3)F3 → Si(SiMe3)F2⁻ + F (X = SiMe3, trimethylsilyl)", "ωB97M-V": 5.2, "PBE0-D3(BJ)": 5.16, "r²SCAN-D4": 5.34, "B2GP-PLYP-D3(BJ)": 5.33, "CCSD(T)": 5.32}, {"member": "e⁻ + Si(GeH3)F3 → Si(GeH3)F2⁻ + F (X = GeH3, germyl)", "ωB97M-V": 4.59, "PBE0-D3(BJ)": 4.53, "r²SCAN-D4": 4.7, "B2GP-PLYP-D3(BJ)": 4.74, "CCSD(T)": 4.77}, {"member": "e⁻ + SiF4 → SiF3⁻ + F (X = F)", "ωB97M-V": 4.47, "PBE0-D3(BJ)": 4.45, "r²SCAN-D4": 4.68, "B2GP-PLYP-D3(BJ)": 4.64, "CCSD(T)": 4.71}, {"member": "e⁻ + SiF3Cl → SiF2Cl⁻ + F (X = Cl)", "ωB97M-V": 4.14, "PBE0-D3(BJ)": 4.1, "r²SCAN-D4": 4.32, "B2GP-PLYP-D3(BJ)": 4.27, "CCSD(T)": 4.34}, {"member": "e⁻ + SiF3Br → SiF2Br⁻ + F (X = Br)", "ωB97M-V": 3.95, "PBE0-D3(BJ)": 3.91, "r²SCAN-D4": 4.12, "B2GP-PLYP-D3(BJ)": 4.07, "CCSD(T)": 4.14}, {"member": "e⁻ + SiF3I → SiF2I⁻ + F (X = I)", "ωB97M-V": 3.73, "PBE0-D3(BJ)": 3.69, "r²SCAN-D4": 3.89, "B2GP-PLYP-D3(BJ)": 3.86, "CCSD(T)": 3.92}, {"member": "e⁻ + SiF3(NCO) → SiF2(NCO)⁻ + F (X = NCO, isocyanato)", "ωB97M-V": 4.33, "PBE0-D3(BJ)": 4.28, "r²SCAN-D4": 4.5, "B2GP-PLYP-D3(BJ)": 4.44, "CCSD(T)": 4.46}, {"member": "e⁻ + SiF3(NH2) → SiF2(NH2)⁻ + F (X = NH2, amido)", "ωB97M-V": 5.23, "PBE0-D3(BJ)": 5.18, "r²SCAN-D4": 5.38, "B2GP-PLYP-D3(BJ)": 5.35, "CCSD(T)": 5.38}, {"member": "e⁻ + SiF3(NHMe) → SiF2(NHMe)⁻ + F (X = NHMe, methylamido)", "ωB97M-V": 5.2, "PBE0-D3(BJ)": 5.16, "r²SCAN-D4": 5.34, "B2GP-PLYP-D3(BJ)": 5.34, "CCSD(T)": 5.35}, {"member": "e⁻ + SiF3(NHtBu) → SiF2(NHtBu)⁻ + F (X = NHtBu, tert-butylamido)", "ωB97M-V": 5.2, "PBE0-D3(BJ)": 5.17, "r²SCAN-D4": 5.34, "B2GP-PLYP-D3(BJ)": 5.33, "CCSD(T)": 5.33}, {"member": "e⁻ + SiF3(NMe2) → SiF2(NMe2)⁻ + F (X = NMe2, dimethylamido)", "ωB97M-V": 5.11, "PBE0-D3(BJ)": 5.06, "r²SCAN-D4": 5.24, "B2GP-PLYP-D3(BJ)": 5.25, "CCSD(T)": 5.27}, {"member": "e⁻ + SiF3(NEtMe) → SiF2(NEtMe)⁻ + F (X = NEtMe, ethylmethylamido)", "ωB97M-V": 5.11, "PBE0-D3(BJ)": 5.06, "r²SCAN-D4": 5.24, "B2GP-PLYP-D3(BJ)": 5.25, "CCSD(T)": 5.26}, {"member": "e⁻ + SiF3(NEt2) → SiF2(NEt2)⁻ + F (X = NEt2, diethylamido)", "ωB97M-V": 5.11, "PBE0-D3(BJ)": 5.06, "r²SCAN-D4": 5.24, "B2GP-PLYP-D3(BJ)": 5.25, "CCSD(T)": 5.25}, {"member": "e⁻ + SiF3(NiPr2) → SiF2(NiPr2)⁻ + F (X = NiPr2, diisopropylamido)", "ωB97M-V": 5.17, "PBE0-D3(BJ)": 5.12, "r²SCAN-D4": 5.3, "B2GP-PLYP-D3(BJ)": 5.3}, {"member": "e⁻ + SiF3(hmds) → SiF2(hmds)⁻ + F (X = hmds, bis(trimethylsilyl)amido)", "ωB97M-V": 4.95, "PBE0-D3(BJ)": 4.95, "r²SCAN-D4": 5.12, "B2GP-PLYP-D3(BJ)": 5.09}, {"member": "e⁻ + SiF3(OH) → SiF2(OH)⁻ + F (X = OH, hydroxo)", "ωB97M-V": 4.87, "PBE0-D3(BJ)": 4.85, "r²SCAN-D4": 5.06, "B2GP-PLYP-D3(BJ)": 5.02, "CCSD(T)": 5.07}, {"member": "e⁻ + SiF3(OMe) → SiF2(OMe)⁻ + F (X = OMe, methoxo)", "ωB97M-V": 4.87, "PBE0-D3(BJ)": 4.84, "r²SCAN-D4": 5.05, "B2GP-PLYP-D3(BJ)": 5.03, "CCSD(T)": 5.06}, {"member": "e⁻ + SiF3(OEt) → SiF2(OEt)⁻ + F (X = OEt, ethoxo)", "ωB97M-V": 4.88, "PBE0-D3(BJ)": 4.85, "r²SCAN-D4": 5.06, "B2GP-PLYP-D3(BJ)": 5.04, "CCSD(T)": 5.06}, {"member": "e⁻ + SiF3(OiPr) → SiF2(OiPr)⁻ + F (X = OiPr, isopropoxo)", "ωB97M-V": 4.87, "PBE0-D3(BJ)": 4.85, "r²SCAN-D4": 5.05, "B2GP-PLYP-D3(BJ)": 5.03, "CCSD(T)": 5.04}, {"member": "e⁻ + SiF3(OtBu) → SiF2(OtBu)⁻ + F (X = OtBu, tert-butoxo)", "ωB97M-V": 4.97, "PBE0-D3(BJ)": 4.95, "r²SCAN-D4": 5.15, "B2GP-PLYP-D3(BJ)": 5.12, "CCSD(T)": 5.14}, {"member": "e⁻ + SiF3(OCH2CF3) → SiF2(OCH2CF3)⁻ + F (X = OCH2CF3, 2,2,2-trifluoroethoxo)", "ωB97M-V": 4.34, "PBE0-D3(BJ)": 4.32, "r²SCAN-D4": 4.54, "B2GP-PLYP-D3(BJ)": 4.5}, {"member": "e⁻ + SiF3(OPh) → SiF2(OPh)⁻ + F (X = OPh, phenoxo)", "ωB97M-V": 4.48, "PBE0-D3(BJ)": 4.43, "r²SCAN-D4": 4.64, "B2GP-PLYP-D3(BJ)": 4.61}, {"member": "e⁻ + SiF3(OSiH3) → SiF2(OSiH3)⁻ + F (X = OSiH3, siloxo)", "ωB97M-V": 4.67, "PBE0-D3(BJ)": 4.65, "r²SCAN-D4": 4.84, "B2GP-PLYP-D3(BJ)": 4.85, "CCSD(T)": 4.88}, {"member": "e⁻ + SiF3(OSiMe3) → SiF2(OSiMe3)⁻ + F (X = OSiMe3, trimethylsiloxo)", "ωB97M-V": 4.86, "PBE0-D3(BJ)": 4.86, "r²SCAN-D4": 5.05, "B2GP-PLYP-D3(BJ)": 5.02, "CCSD(T)": 5.03}, {"member": "e⁻ + SiF3(SH) → SiF2(SH)⁻ + F (X = SH, sulfanyl)", "ωB97M-V": 4.43, "PBE0-D3(BJ)": 4.37, "r²SCAN-D4": 4.57, "B2GP-PLYP-D3(BJ)": 4.54, "CCSD(T)": 4.59}, {"member": "e⁻ + SiF3(SMe) → SiF2(SMe)⁻ + F (X = SMe, methanethiolato)", "ωB97M-V": 4.54, "PBE0-D3(BJ)": 4.5, "r²SCAN-D4": 4.7, "B2GP-PLYP-D3(BJ)": 4.66, "CCSD(T)": 4.69}, {"member": "e⁻ + SiF3(StBu) → SiF2(StBu)⁻ + F (X = StBu, tert-butanethiolato)", "ωB97M-V": 4.56, "PBE0-D3(BJ)": 4.52, "r²SCAN-D4": 4.72, "B2GP-PLYP-D3(BJ)": 4.67, "CCSD(T)": 4.68}, {"member": "e⁻ + SiF3(O2CH) → SiF2(O2CH)⁻ (rearranged) + F (X = O2CH, formato)", "note": "SiF2(O2CH)⁻ has 1 stretched or broken Si–O bond (3.89 Å). So this value isn't comparable with an intact ion's.", "ωB97M-V": 4.17, "PBE0-D3(BJ)": 4.13, "r²SCAN-D4": 4.37, "B2GP-PLYP-D3(BJ)": 4.32, "CCSD(T)": 4.38}, {"member": "e⁻ + SiF3(OAc) → SiF2(OAc)⁻ + F (X = OAc, acetato)", "ωB97M-V": 4.37, "PBE0-D3(BJ)": 4.34, "r²SCAN-D4": 4.58, "B2GP-PLYP-D3(BJ)": 4.52, "CCSD(T)": 4.58}, {"member": "e⁻ + SiF3(acac) → SiF2(acac)⁻ + F (X = acac, acetylacetonato)", "ωB97M-V": 4.67, "PBE0-D3(BJ)": 4.59, "r²SCAN-D4": 4.72, "B2GP-PLYP-D3(BJ)": 4.61}, {"member": "e⁻ + SiF3(hfac) → SiF2(hfac)⁻ + F (X = hfac, hexafluoroacetylacetonato)", "ωB97M-V": 2.23, "PBE0-D3(BJ)": 2.1, "r²SCAN-D4": 2.23, "B2GP-PLYP-D3(BJ)": 2.24}, {"member": "e⁻ + SiF3(Me-amd) → SiF2(Me-amd)⁻ (rearranged) + F (X = Me-amd, N,N'-dimethylacetamidinato)", "note": "SiF2(Me-amd)⁻ has 1 stretched or broken Si–N bond (3.40 Å). So this value isn't comparable with an intact ion's.", "ωB97M-V": 5.18, "PBE0-D3(BJ)": 5.2, "r²SCAN-D4": 5.35, "B2GP-PLYP-D3(BJ)": 5.27}, {"member": "e⁻ + SiF3(iPr-amd) → SiF2(iPr-amd)⁻ (rearranged) + F (X = iPr-amd, N,N'-diisopropylacetamidinato)", "note": "SiF2(iPr-amd)⁻ has 1 stretched or broken Si–N bond (4.08 Å). So this value isn't comparable with an intact ion's.", "ωB97M-V": 5.07, "PBE0-D3(BJ)": 5.04, "r²SCAN-D4": 5.2, "B2GP-PLYP-D3(BJ)": 5.15}, {"member": "e⁻ + SiF3(dmae) → SiF2(dmae)⁻ (rearranged) + F (X = dmae, 2-dimethylaminoethoxo)", "note": "SiF2(dmae)⁻ has 1 stretched or broken Si–N bond (4.84 Å). So this value isn't comparable with an intact ion's.", "ωB97M-V": 5.08, "PBE0-D3(BJ)": 5.03, "r²SCAN-D4": 5.24, "B2GP-PLYP-D3(BJ)": 5.19}, {"member": "e⁻ + SiF3(dmp) → SiF2(dmp)⁻ (rearranged) + F (X = dmp, 3-dimethylaminopropyl)", "note": "SiF2(dmp)⁻ has 1 stretched or broken Si–N bond (4.76 Å). So this value isn't comparable with an intact ion's.", "ωB97M-V": 5.5, "PBE0-D3(BJ)": 5.42, "r²SCAN-D4": 5.6, "B2GP-PLYP-D3(BJ)": 5.58}], "agreement": {"margin": 0.05, "all methods": {"on_each_member's_sign": {"agree": 50, "disagree": 0}, "on_each_pair's_order": {"agree": 1072, "disagree": 3, "too_close_to_tell": 150}}, "PBE0-D3(BJ) against ωB97M-V": {"on_each_member's_sign": {"agree": 50, "disagree": 0}, "on_each_pair's_order": {"agree": 1103, "disagree": 0, "too_close_to_tell": 122}, "mean_difference": -0.0438, "mean_absolute_difference_as_percent_of_the_mean_size": 0.9, "mean_absolute_difference_in_changes_between_members_as_percent_of_their_mean_size": 4.7}, "r²SCAN-D4 against ωB97M-V": {"on_each_member's_sign": {"agree": 50, "disagree": 0}, "on_each_pair's_order": {"agree": 1097, "disagree": 0, "too_close_to_tell": 128}, "mean_difference": 0.146, "mean_absolute_difference_as_percent_of_the_mean_size": 3.0, "mean_absolute_difference_in_changes_between_members_as_percent_of_their_mean_size": 7.6}, "B2GP-PLYP-D3(BJ) against ωB97M-V": {"on_each_member's_sign": {"agree": 50, "disagree": 0}, "on_each_pair's_order": {"agree": 1092, "disagree": 2, "too_close_to_tell": 131}, "mean_difference": 0.125, "mean_absolute_difference_as_percent_of_the_mean_size": 2.6, "mean_absolute_difference_in_changes_between_members_as_percent_of_their_mean_size": 6.7}, "CCSD(T) against ωB97M-V": {"on_each_member's_sign": {"agree": 39, "disagree": 0}, "on_each_pair's_order": {"agree": 658, "disagree": 0, "too_close_to_tell": 83}, "mean_difference": 0.159, "mean_absolute_difference_as_percent_of_the_mean_size": 3.3, "mean_absolute_difference_in_changes_between_members_as_percent_of_their_mean_size": 8.1}}}]}